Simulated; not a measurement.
{"formula": "Pb2ZrTiO6", "space_group": "I4mm", "property": "infrared spectrum", "method": {"name": "r²SCAN, from the harmonic vibrations at Γ and the Born charges", "program": "dft", "known_error": "In our tests of r²SCAN on 200 measured infrared and Raman lines of 41 crystals, half of the frequencies were within 1.6% and nine in ten within 7%, soft ones worst, but no intensity was compared with a measurement."}, "notes": ["The lines are at their harmonic, transverse frequencies, and a negative one is imaginary. Stability away from Γ wasn't calculated. Intensities are areas, averaged over directions and for a mole of the formula as it's written. A relative one has the largest as 100, and is null where symmetry forbids the line. Brackets give the direction of the field that is absorbed. Only the main shares of the kinetic energy are given. A line with no motion named may still stretch bonds.", "r²SCAN can greatly overstate the polar distortion of a salt of Pb or Bi, and the frequencies and the static permittivity may then be well off.", "The values leave out spin–orbit coupling.", "The remaining notes are on the crystal's structure and ground state.", "The gap in r²SCAN is typically 20 to 30% too narrow, by our tests."], "caution": "Some of these results are doubtful; see the notes after them.", "structure": {"cell": {"a": 5.679, "c": 8.428}, "sites": [["Pb", "4b", 0, 0.5, 0], ["Zr", "2a", 0, 0, 0.2235], ["Ti", "2a", 0, 0, 0.7208], ["O", "2a", 0, 0, 0.4527], ["O", "2a", 0, 0, 0.9351], ["O", "8c", 0.2427, 0.2427, 0.6829]], "relaxed_in": "r²SCAN", "starting_structure": "an ordered model of a disordered alloy, made by putting other elements into a structure from the Materials Project or the Crystallography Open Database and relaxing it with the learned potential PET-OMat"}, "values": {"infrared_active_lines": 14, "strongest_line_cm-1": 208, "its_intensity_km_per_mol": 5029, "total_intensity_km_per_mol": 15369, "highest_polar_longitudinal_frequency_cm-1": 809, "lines": [{"frequency_cm-1": -12, "symmetry": "E (⊥ c)", "relative_intensity": 31, "raman_active": true, "kinetic_energy": "Pb 56%, O 35%"}, {"frequency_cm-1": 56, "symmetry": "E (⊥ c)", "relative_intensity": 17, "raman_active": true, "kinetic_energy": "Pb 63%, O 28%"}, {"frequency_cm-1": 67, "symmetry": "A2", "relative_intensity": null, "raman_active": false, "kinetic_energy": "O 100%"}, {"frequency_cm-1": 89, "symmetry": "B1", "relative_intensity": null, "raman_active": true, "kinetic_energy": "Pb 100%"}, {"frequency_cm-1": 116, "symmetry": "E (⊥ c)", "relative_intensity": 0, "raman_active": true, "kinetic_energy": "O 89%"}, {"frequency_cm-1": 144, "symmetry": "A1 (∥ c)", "relative_intensity": 8, "raman_active": true, "kinetic_energy": "Pb 36%, O 31%, Zr 22%"}, {"frequency_cm-1": 208, "symmetry": "E (⊥ c)", "relative_intensity": 100, "raman_active": true, "kinetic_energy": "Zr 44%, O 39%"}, {"frequency_cm-1": 213, "symmetry": "A1 (∥ c)", "relative_intensity": 7, "raman_active": true, "kinetic_energy": "Zr 48%, O 32%, Ti 20%"}, {"frequency_cm-1": 250, "symmetry": "E (⊥ c)", "relative_intensity": 0, "raman_active": true, "kinetic_energy": "O 96%"}, {"frequency_cm-1": 278, "symmetry": "B2", "relative_intensity": null, "raman_active": true, "kinetic_energy": "O 100%"}, {"frequency_cm-1": 331, "symmetry": "E (⊥ c)", "relative_intensity": 4, "raman_active": true, "kinetic_energy": "O 70%, Ti 19%"}, {"frequency_cm-1": 331, "symmetry": "A1 (∥ c)", "relative_intensity": 38, "raman_active": true, "kinetic_energy": "O 56%, Ti 39%"}, {"frequency_cm-1": 360, "symmetry": "E (⊥ c)", "relative_intensity": 8, "raman_active": true, "kinetic_energy": "Ti 52%, O 30%, Zr 17%"}, {"frequency_cm-1": 391, "symmetry": "B1", "relative_intensity": null, "raman_active": true, "kinetic_energy": "O 100%"}, {"frequency_cm-1": 504, "symmetry": "B2", "relative_intensity": null, "raman_active": true, "kinetic_energy": "O 100%", "motion": "stretches Zr–O and Ti–O"}, {"frequency_cm-1": 513, "symmetry": "E (⊥ c)", "relative_intensity": 52, "raman_active": true, "kinetic_energy": "O 98%", "motion": "stretches Zr–O and Ti–O"}, {"frequency_cm-1": 591, "symmetry": "A1 (∥ c)", "relative_intensity": 39, "raman_active": true, "kinetic_energy": "O 91%"}, {"frequency_cm-1": 615, "symmetry": "A1 (∥ c)", "relative_intensity": 0, "raman_active": true, "kinetic_energy": "O 77%, Ti 16%", "motion": "stretches Ti–O and Zr–O"}, {"frequency_cm-1": 809, "symmetry": "A1 (∥ c)", "relative_intensity": 0, "raman_active": true, "kinetic_energy": "O 98%", "motion": "stretches Zr–O and Ti–O"}]}, "ground_state": {"method": "r²SCAN", "program": "dft", "energy_above_hull_meV_per_atom": 31, "magnetic_order": "none"}, "notes_on_the_results": {"notes": ["By symmetry, the optical modes are 2B1 + 2B2, seen in Raman spectra alone; 6A1 + 8E, seen in both Raman and infrared spectra; and A2, seen in neither.", "The Born charges, as means over directions and each element's atoms, are 3.58 for Pb, 5.84 for Zr, 5.66 for Ti and −3.11 for O.", "The lowest vibration at Γ, at 12i cm⁻¹, is too near zero to tell whether the crystal would distort.", "The remaining notes are on the crystal's structure and ground state.", "Another structure of this formula, one from the Materials Project in space group P4mm, lies 10 meV per atom below the crystal."]}, "run_times": {"this_property": ["r²SCAN DFPT Γ-point phonons, permittivity and Born charges with their ground state (10 atoms, 75 k-points, 75-point k-mesh for the density and further k-points of its own for the field's response): 17 s on 16 vCPUs (AMD EPYC).", "r²SCAN DFPT Γ-point phonons with their ground state (10 atoms, 7×7×7 k-mesh): 32 s on 16 vCPUs (AMD EPYC).", "Together these used 13 vCPU-minutes."]}}